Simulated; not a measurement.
{"formula": "Al4Si", "space_group": "I4/m", "property": "orbital make-up of the electronic states", "method": {"name": "r²SCAN, with Löwdin's projections of the states", "program": "our DFT code", "known_error": "In our tests on 61 crystals, our DFT code and VASP agreed within 0.05 eV on a centre and 1 point on a share nine times in ten, but another choice of orbitals often changes a share by 10 to 60% of itself, and typically moves a centre by 0.1 eV, or by 0.3 for an early metal's d and 0.7 for a metal's p."}, "notes": ["Our DFT code projects the states on free atoms' orbitals, made orthogonal by Löwdin's method, and our own script averages over energy, so counts and shares are approximate.", "A shell's centre is the mean energy of the middle 80% of its filled states, over all its element's atoms, and its marks are the means around their 10% and 90% points. Its count includes its share of the bonds, so a formally empty shell has one too.", "Energies are from the Fermi level, and states are counted down to −17 eV. A shell may have gaps between its marks, so its centre is a mean and needn't be a level. Weight in a distant band can pull a mark far out, and the centre too.", "Densities of states are of both spins, and are converged to about 5%, except beside narrow peaks and in dips. Those at the Fermi level are averaged over about 0.1 eV, so beside a steep edge they take in its tail.", "The rest of the states lies in shells that aren't named, such as most elements' outer s, or in no orbital, as between the atoms."], "structure": {"cell": {"a": 6.294, "c": 3.891}, "sites": [["Al", "8h", 0.2013, 0.4002, 0], ["Si", "2a", 0, 0, 0]], "relaxed_in": "r²SCAN", "starting_structure": "a calculated one from the Alexandria database"}, "values": {"filled_shells": {"Al 3p": {"electrons_per_atom": 2.0, "centre_eV": -4.92, "lower_mark_eV": -10.2, "upper_mark_eV": -0.9}, "Si 3p": {"electrons_per_atom": 2.6, "centre_eV": -4.51, "lower_mark_eV": -8.6, "upper_mark_eV": -1.0}}, "states_at_the_fermi_level_per_eV_per_atom": 0.4, "mean_states_per_eV_per_atom_in_ranges_from_the_fermi_level": {"−1.5 to 0 eV": 0.36, "−0.3 to 0 eV": 0.37, "0 to 0.3 eV": 0.4, "0 to 1.5 eV": 0.39}, "shares_at_the_fermi_level_percent": {"Al 3p": 49, "Si 3p": 15, "the rest": 37}, "states_at_the_fermi_level_per_eV_per_atom_of_its_element": {"Al 3p": 0.24, "Si 3p": 0.29}}, "ground_state": {"method": "r²SCAN", "program": "our DFT code", "energy_above_hull_meV_per_atom": 119, "magnetic_order": "none"}, "notes_on_the_results": {"notes": ["Within 1.5 eV of the Fermi level the density of states, per eV and atom and averaged over about 0.1 eV, is highest (0.41) at +0.85 eV. Within 1.5 eV of the Fermi level it is lowest (0.34) at −0.70 eV."]}, "run_times": {"this_property": ["Our DFT code, r²SCAN single point with density of states (5 atoms, 11×11×11 k-mesh, 20×20×20 k-mesh for the density of states): 9 s on 16 vCPUs (AMD EPYC)."]}}